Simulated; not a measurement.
{"film": "amorphous In–Ga–Zn oxide (In:Ga:Zn = 2:1:2)", "defect": "one added H", "method": "Plane-wave PAW DFT in VASP 6.6.1, with the potentials In_d, Ga_d_GW, Zn, O and H, at 450 eV, in a periodic amorphous cell of about 72 metal atoms, made self-consistent at the one k-point (¼, ¼, ¼). Each run begins with a rough one in PBEsol, which in a charged cell gives a BRMIX warning, as it starts from neutral atoms. Every run is a single point at a structure that r²SCAN relaxed in our DFT code, in a cell that a learned potential had quenched. A defect's structure is a minimum from a search about one site. It needn't be the lowest there, nor its charge the stable one. The cell has one defect for about 100 O, and a uniform background cancels any charge. Its O are matched to the perfect film's by the least movement, which also names any vacant site, and a distance from the defect is from the nearest of that site and its H. r²SCAN and LAK are meta-GGAs, and HSE06 is a screened hybrid. A quadrupole coupling, as NMR sees it, is C_Q = eQV_zz/h, where V_zz is the largest principal value in size of the electric field gradient at the nucleus, with the atoms at rest and no spin. η is that tensor's asymmetry, from 0 to 1, and near 1 the sign of C_Q means little. Q is 2.85783 for ²H, −25.58 for ¹⁷O, 772 for ¹¹⁵In, 107 for ⁷¹Ga and 122 for ⁶⁷Zn, in mb (Pyykkö, Mol. Phys. 116, 1328, 2018), the last good to 8%. The cores are frozen, so their polarisation is left out. The atoms described are any H, any hydroxyl's O, the nearest metal to any H on metal and, where electrons are trapped, the nearby metal or pair of metals whose spheres gain most s electrons in r²SCAN. Beside an H, those must also match the metals that hold the electrons in our DFT code. If that leaves no O or no metal, the most changed one is added, which is that within 4 Å whose 1s level the defect moves most, up or down. In, Ga and Zn count as bonded to O within 2.65, 2.35 and 2.5 Å, and to H within 2.45, 2.2 and 2.25, and H to O within 1.3.", "film's_making": "The film is modelled by 7 cubic, periodic and stoichiometric cells of 161 atoms, with no surface and no hydrogen of their own. A learned potential cooled each from a melt, at 10 K/ps from 1,900 to 700 K, at no pressure. 1 more of this film's cells was dropped for beginning to crystallise. r²SCAN relaxed the cells to zero pressure, though a cube keeps a shear stress of about 1 GPa, and aged them: it put a vacancy (neutral, and +2) or a proton at each O, or a hydride beside each metal atom, relaxed, undid that and relaxed again, and kept any form that was over 0.04 eV lower with no O–O or metal–metal bond. A wider search can still find lower ones. A sputtered or ALD film isn't made so, and its structure may differ.", "known_errors": "Against PySCF's r²SCAN with all electrons in 11 small molecules, the gradients at In, Ga and Zn were on average 10 to 12% too small with the usual potentials, and 2 to 4% with semicore ones, which free the next s and p shells. With either they were about 4% too small at O, and 3% too large at H. In four cells of amorphous InGaZnO₄, semicore potentials raised In's by 10%, Ga's by 9% and Zn's by 4%. No value here is corrected for that. In five defects' cells with the usual potentials, a cutoff of 600 eV or four k-points moved an element's in r²SCAN by under 1% on average. No larger cell was tried, and no second code has repeated a film.", "lab_check": "Against seven measured couplings of Zn, Ga and O in crystalline oxides and hydroxides, r²SCAN's median miss was 20%, which misses our bar of 15%, LAK's 20% and HSE06's 18%. r²SCAN's were 20 to 26% too small at three Ga, 43% at the one Zn, and up to 17% too large at three O. With semicore potentials, which we tried afterwards, its median miss was 18%. We found none at In or H, or in a film.", "series": "Quadrupole couplings: added H atoms in amorphous In–Ga–Zn oxide (In:Ga:Zn = 2:1:2)", "cell": {"name": "cell 1, site 77", "atoms_with_no_defect": "In28 Ga14 Zn28 O91", "side_Å": 12.74, "film's_density_g/cm³": 6.03}, "charge": "−1", "hydrogen_is": "H on metal", "atoms_within_4_Å_of_the_defect_or_described_below,_by_their_numbers_in_this_cell,_xyz_in_Å": "H 161: 0.00 0.00 0.00; Ga 30: 0.86 -1.45 0.20; In 13: -0.86 0.19 -1.73; O 103: 0.96 -0.63 1.96; O 151: -2.29 -0.91 -0.61; O 79: 0.36 -1.91 -1.64; O 152: 1.23 0.90 -2.06; O 77: -0.98 2.35 -1.13; O 121: 2.66 -1.29 -0.17; In 18: 1.10 2.64 -0.87; Ga 32: -1.81 -2.41 0.38; O 143: -0.08 -3.00 0.81; In 14: 0.07 1.51 2.79; O 144: -1.92 1.63 1.98; O 150: 1.05 2.83 1.28; Zn 62: -0.22 -1.81 3.01; In 17: 2.51 -0.96 -2.31; O 110: -2.06 -1.96 2.17; Ga 37: 2.62 -0.19 2.60; In 7: -2.26 3.19 0.27; O 87: -0.40 -0.36 -3.94", "about_this_form": ["This form came from a search for H on metal, which usually isn't the lowest at this charge: in r²SCAN a hydroxyl beside a metal–metal bond is often lower."], "nuclei": [{"nucleus": "²H of atom 161", "is": "an H on metal", "neighbours_(and_how_many_O_each_metal_has)": "Ga at 1.69 Å (4 O), In at 1.94 Å (6 O); nearest O at 2.27 and 2.54 Å", "C_Q_MHz": {"r²SCAN": 0.05, "LAK": 0.052, "HSE06": 0.051}, "η": {"r²SCAN": 0.59, "LAK": 0.58, "HSE06": 0.58}}, {"nucleus": "¹⁷O of atom 79", "is": "the most changed O within 4 Å", "neighbours_(and_how_many_O_each_metal_has)": "Ga at 1.96 Å (4 O), Ga at 1.97 Å (5 O), In at 2.43 Å (6 O), In at 2.44 Å (7 O)", "from_the_defect_Å": 2.55, "in_the_perfect_film": "Ga at 1.92 Å (5 O), Ga at 2.05 Å (5 O), In at 2.40 Å (7 O), In at 2.44 Å (6 O)", "moved_from_there_Å": 0.27, "in_the_perfect_film_in_r²SCAN": {"C_Q_MHz": 2.63, "η": 0.47}, "C_Q_MHz": {"r²SCAN": -2.93, "LAK": -2.85, "HSE06": -3.02}, "η": {"r²SCAN": 0.64, "LAK": 0.6, "HSE06": 0.63}}, {"nucleus": "⁷¹Ga of atom 30", "is": "the nearest metal to an H on metal", "neighbours": "O at 1.85, 1.91, 1.94 and 1.96 Å; H at 1.69 Å; nearest metal Ga at 2.85 Å", "from_the_defect_Å": 1.69, "in_the_perfect_film": "O at 1.91, 1.92, 1.92, 1.96 and 1.99 Å; nearest metal In at 2.95 Å", "moved_from_there_Å": 0.82, "in_the_perfect_film_in_r²SCAN": {"C_Q_MHz": 10.2, "η": 0.54}, "C_Q_MHz": {"r²SCAN": 10.0, "LAK": 9.7, "HSE06": 10.3}, "η": {"r²SCAN": 0.09, "LAK": 0.1, "HSE06": 0.1}}], "other_atoms_within_4_Å": {"columns": "the atom (and its neighbours), its distance from the defect in Å, C_Q in MHz in the perfect film in r²SCAN, the same here in r²SCAN, LAK and HSE06, and η here in r²SCAN", "rows": ["In 13 (6 O and 1 H, was 6 O) 1.94 -235 139 139 146 0.31", "O 103 (InGa2Zn, was Ga2Zn) 2.27 -2.60 -2.13 -2.01 -2.23 0.69", "O 151 (In2Ga) 2.54 4.06 3.75 3.41 3.99 0.66", "O 152 (In4) 2.57 1.22 -1.90 -1.80 -2.00 0.50", "O 77 (In3) 2.79 4.26 3.63 3.32 3.86 0.79", "O 121 (In2Ga, was In2GaZn) 2.97 1.66 2.46 2.32 2.58 0.23", "In 18 (5 O) 2.99 -159 165 162 174 0.66", "Ga 32 (4 O, was 5 O) 3.04 26.5 32.1 32.3 32.8 0.27", "O 143 (InGa2) 3.10 3.91 4.79 4.64 4.93 0.62", "In 14 (6 O, was 5 O) 3.17 -259 -242 -240 -254 0.62", "O 144 (In3Zn) 3.20 2.04 1.90 1.73 2.07 0.17", "O 150 (In2Zn2) 3.28 -2.09 -1.79 -1.69 -1.97 0.27", "Zn 62 (4 O) 3.52 16.1 17.9 18.2 18.2 0.71", "In 17 (7 O) 3.54 -197 -140 -138 -147 0.81", "O 110 (In2GaZn) 3.58 -1.41 -2.00 -1.88 -2.10 0.24", "Ga 37 (4 O) 3.70 17.5 20.8 20.9 21.5 0.41", "In 7 (5 O) 3.92 249 260 257 278 0.71", "O 87 (In2GaZn) 3.97 2.40 2.98 2.84 3.05 0.83"]}, "run_times": ["r²SCAN ground state, with core levels and field gradients, in VASP, 2 runs (161 to 162 atoms): 555 to 683 s each on 16 vCPUs (AMD EPYC, Intel Xeon).", "LAK ground state, with core levels and field gradients, in VASP (162 atoms): 764 s on 16 vCPUs (Intel Xeon).", "HSE06 ground state, with core levels and field gradients, in VASP (162 atoms): 3,067 s on 16 vCPUs (AMD EPYC)."]}